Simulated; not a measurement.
{"material": "amorphous SiO₂/largely crystalline HfO₂ with an oxide layer of Al, at 3.6×10¹⁴ cations/cm²", "family": "thinner and thicker dipole layers between amorphous silica and largely crystalline hafnia", "design": {"dopant": "Al", "codopant": null, "share": 50, "cations": 4}, "added_cations_1e14_per_cm2": {"Al": 3.63}, "method": "Learned potentials made this structure. NEP89 quenched the two films, and PET-MAD relaxed them, and then, with every mass set to 25 u, melted the middle of the stack at 5000 K, held it at 3200 K for 4.5 ps, cooled it to 1400 K in 9 ps and then to 100 K, and relaxed it. r²SCAN at 500 eV (PAW, Γ point, dipole correction) then relaxed it for up to 12 steps, towards 0.12 eV/Å. Atoms tagged 0 stayed where the potentials put them, and those tagged 2 moved as one body. The undoped stacks' and crystalline oxides' values were calculated beforehand in the DFT code, with the same PAW files. A threshold shift is the vacuum step of a blank, which is the same stack with a layer of HfO₂, less this stack's. The blank's layer has as many cations as this one. What HSE06 adds to the blank is taken from a blank with eight. No cell was tested for whether bonds still join the silica to the hafnia.", "check_against_measurements": "At this dose the method failed its check. With La, Al and Y, mean shifts from the blank were 0.165 V off, where predicting no shift gives 0.166, though the three came out in the measured order. From the stack with no layer, which wasn't the check's zero, they were 0.05 V off. The measured values were interpolated or scaled from other doses, and the other elements and quantities are unchecked at this one. Measured with Al alone, in other stacks: +40 mV for each 10¹⁴/cm² (Suarez-Segovia et al., IEEE Electron Device Letters), and +0.12 V for 0.56 nm of its oxide (Zheng et al., IEEE Transactions on Electron Devices, 2022).", "limits": "There is no silicon channel, gate metal or fixed charge, and the layer was put at the interface by hand. The potentials have no explicit long-range electrostatics. PET-MAD's energies favour large dipoles more than r²SCAN's do, so it probably exaggerates differences between layers. The slab's free faces can set its gap. The melt's height is fixed by an assumed volume for each oxide, which the added thickness mostly repeats.", "note": "This is one small glass. Its step scatters from glass to glass by 0.6 to 1.2 V, depending on the layer, so only the mean of many is a prediction. A state's shares are as the DFT code divides it among the atoms, and another division would give other shares.", "zero_of_the_shifts": "The blank only adds HfO₂ to HfO₂, which should shift nothing, yet its vacuum step lies 0.21 ± 0.05 V from that of the stack with no layer, for an unknown cause. So the zero of these shifts is unsure by about that much, and those from the blank were mostly more negative than the measured ones.", "threshold_shift_of_all_cells_V": {"mean": 0.254, "standard_error": 0.081, "cells": 128, "mean_from_the_stack_with_no_layer": 0.468}, "r2SCAN": {"vacuum_step_hafnia_less_silica_eV": -2.449, "slab_gap_eV": 3.776, "highest_filled_state_shares": {"O": 0.95, "Si": 0.04, "Hf": 0.0, "Al": 0.0}, "lowest_empty_state_shares": {"O": 0.4, "Si": 0.0, "Hf": 0.59, "Al": 0.01}, "threshold_shift_V": 1.329, "largest_force_left_eV_per_angstrom": 0.089, "dopants": {"Al": {"effective_coordination_number": 4.11, "oxygen_bond_angstrom": 1.792, "share_of_its_oxygens_on_Si": 0.38, "share_of_its_oxygens_on_Hf": 0.75}}, "Si_O_Si_bridges": 41, "oxygens_on_one_Si": 14, "O_O_bonds": 0}, "HSE06_on_that_structure": {"vacuum_step_hafnia_less_silica_eV": -2.584, "slab_gap_eV": 4.938}, "structure_from_the_learned_potentials": {"cell_angstrom": [10.5, 10.5, 27.0], "elements": "O O O O Si O O Si O O O Si O O Si O O Si O O O O O O O O O O Si O Si O Si O O Si O Si O O O O Si O Si O O Si O O Si Si Si O O Si O O O O O Si Si O Si Si O Si Si Si O O O O O O O O O O O Hf Hf O Hf Hf O O O O O O O O O O O O O Hf O Hf O Hf O O O Hf O O O O Hf O O O O O Hf O Hf O Hf Hf Hf Hf Hf Hf Hf Hf O O O Hf Hf O O Hf O O O Hf O Hf Al O O O Al Al O Al O O", "tags": "1011110101001111001100110100100110001000100101010101011100000001010010011121111122212121112221212222221212111222111122121121111121221222222211121111111111", "positions_angstrom": [[1.161, 1.753, 9.849], [8.316, 8.392, 5.251], [3.193, 1.447, 11.621], [9.67, 3.684, 13.56], [4.193, 1.478, 14.371], [4.907, 3.653, 11.421], [6.318, 6.711, 5.073], [1.939, 2.29, 11.192], [1.421, 1.264, 5.326], [5.926, 8.923, 9.862], [6.534, 1.057, 5.751], [5.37, 5.598, 5.764], [3.625, 9.918, 9.822], [4.177, 5.252, 9.509], [8.722, 9.806, 11.186], [0.883, 6.464, 12.408], [9.181, 1.003, 5.393], [1.27, 0.757, 8.623], [0.037, 7.732, 14.303], [3.47, 5.872, 11.965], [0.269, 9.429, 5.527], [5.67, 9.144, 5.559], [7.43, 9.265, 12.008], [3.148, 7.557, 8.637], [2.613, 5.385, 7.367], [6.784, 6.787, 11.186], [7.86, 4.992, 7.929], [8.038, 2.604, 7.109], [3.757, 4.617, 10.947], [3.978, 0.631, 5.527], [2.709, 4.539, 5.983], [9.026, 6.099, 9.979], [2.554, 8.76, 9.573], [3.137, 3.019, 6.28], [5.168, 0.045, 7.825], [8.206, 8.943, 8.151], [9.557, 0.601, 14.506], [0.126, 0.5, 5.91], [1.202, 4.577, 5.391], [2.591, 0.856, 7.696], [3.784, 10.422, 14.506], [9.595, 8.329, 7.573], [6.825, 8.054, 5.834], [2.212, 8.076, 11.004], [2.78, 1.459, 6.196], [5.641, 1.033, 10.318], [8.992, 4.563, 5.589], [6.269, 8.326, 11.33], [10.44, 6.802, 5.599], [0.692, 2.246, 12.28], [10.389, 5.257, 6.072], [2.441, 7.061, 12.209], [3.793, 6.082, 8.208], [8.847, 0.916, 11.265], [9.557, 3.616, 9.689], [8.108, 5.883, 11.333], [3.939, 5.173, 5.095], [8.042, 10.459, 7.586], [7.034, 8.044, 7.463], [0.086, 0.824, 7.522], [4.993, 6.322, 7.165], [9.786, 8.22, 5.957], [7.77, 4.099, 6.579], [8.546, 9.153, 9.715], [9.235, 4.966, 8.798], [5.129, 10.303, 9.435], [6.305, 4.276, 5.921], [5.329, 0.082, 6.202], [10.182, 7.621, 12.719], [7.97, 1.132, 6.474], [10.423, 5.112, 7.706], [1.27, 9.659, 9.114], [1.487, 1.683, 16.235], [4.445, 7.069, 18.311], [5.673, 7.128, 21.873], [9.747, 6.947, 18.192], [4.352, 0.035, 18.168], [6.894, 6.484, 17.126], [4.601, 2.016, 15.936], [4.134, 5.012, 16.161], [8.436, 1.876, 20.111], [1.716, 8.873, 21.5], [4.302, 0.124, 20.4], [3.73, 8.005, 15.857], [9.55, 3.626, 20.4], [3.476, 8.674, 17.687], [5.714, 5.371, 19.917], [1.168, 6.359, 15.983], [9.569, 2.612, 16.152], [9.643, 3.819, 18.295], [8.115, 7.122, 21.926], [2.864, 0.124, 21.924], [3.187, 5.374, 20.112], [6.852, 3.632, 17.292], [0.423, 7.126, 21.872], [1.838, 7.463, 18.29], [5.673, 3.624, 21.875], [0.466, 8.872, 19.914], [2.864, 3.624, 21.927], [1.715, 5.374, 21.499], [8.115, 0.123, 21.924], [6.968, 8.873, 21.501], [2.713, 7.807, 13.637], [1.716, 1.872, 21.5], [1.572, 9.163, 16.446], [0.464, 5.374, 19.913], [10.062, 0.219, 18.174], [0.162, 8.856, 17.77], [6.577, 9.262, 14.854], [3.187, 1.875, 20.111], [8.438, 8.873, 20.111], [8.435, 5.375, 20.11], [9.286, 2.858, 11.478], [7.916, 4.329, 11.651], [1.258, 4.074, 14.979], [8.966, 8.625, 16.526], [8.114, 3.625, 21.927], [5.714, 1.866, 19.918], [2.978, 3.43, 16.093], [0.463, 1.865, 19.916], [10.418, 5.368, 14.422], [8.939, 6.539, 12.666], [6.966, 1.872, 21.502], [4.753, 8.785, 14.262], [0.39, 2.158, 14.451], [0.998, 5.696, 17.908], [0.319, 2.142, 17.723], [5.429, 5.293, 17.652], [4.301, 3.625, 20.404], [5.638, 1.788, 17.701], [2.864, 7.124, 21.925], [5.715, 8.872, 19.917], [2.876, 2.428, 14.228], [9.552, 0.125, 20.398], [6.967, 5.374, 21.502], [3.187, 8.874, 20.11], [0.424, 3.626, 21.869], [4.302, 7.126, 20.401], [5.674, 0.125, 21.873], [0.423, 0.124, 21.872], [1.721, 3.826, 17.717], [8.111, 10.243, 15.582], [5.032, 8.349, 12.355], [9.552, 7.125, 20.398], [8.496, 6.914, 16.865], [4.458, 3.456, 18.261], [2.314, 3.842, 10.852], [9.988, 8.971, 11.891], [1.818, 7.853, 15.2], [8.536, 3.855, 16.877], [5.37, 1.624, 13.306], [4.893, 1.927, 11.625], [7.187, 0.827, 16.916], [9.077, 5.401, 15.997]]}, "structure_after_r2SCAN": {"cell_angstrom": [10.5, 10.5, 27.0], "elements": "O O O O Si O O Si O O O Si O O Si O O Si O O O O O O O O O O Si O Si O Si O O Si O Si O O O O Si O Si O O Si O O Si Si Si O O Si O O O O O Si Si O Si Si O Si Si Si O O O O O O O O O O O Hf Hf O Hf Hf O O O O O O O O O O O O O Hf O Hf O Hf O O O Hf O O O O Hf O O O O O Hf O Hf O Hf Hf Hf Hf Hf Hf Hf Hf O O O Hf Hf O O Hf O O O Hf O Hf Al O O O Al Al O Al O O", "tags": "1011110101001111001100110100100110001000100101010101011100000001010010011121111122212121112221212222221212111222111122121121111121221222222211121111111111", "positions_angstrom": [[1.122, 1.772, 9.818], [8.316, 8.392, 5.251], [3.096, 1.479, 11.612], [9.497, 3.752, 13.411], [3.949, 1.564, 14.253], [4.832, 3.666, 11.426], [6.318, 6.711, 5.073], [1.845, 2.327, 11.167], [1.421, 1.264, 5.326], [5.905, 8.955, 9.84], [6.534, 1.057, 5.751], [5.37, 5.598, 5.764], [3.598, 9.918, 9.829], [4.143, 5.283, 9.535], [8.64, 9.83, 11.154], [0.758, 6.481, 12.324], [9.181, 1.003, 5.393], [1.27, 0.757, 8.623], [-0.125, 7.804, 14.192], [3.374, 5.862, 11.992], [0.269, 9.429, 5.527], [5.67, 9.144, 5.559], [7.375, 9.258, 12.007], [3.165, 7.578, 8.585], [2.613, 5.385, 7.367], [6.695, 6.811, 11.122], [7.86, 4.992, 7.929], [8.038, 2.604, 7.109], [3.688, 4.635, 10.95], [3.978, 0.631, 5.527], [2.709, 4.539, 5.983], [9.003, 6.118, 9.957], [2.542, 8.758, 9.518], [3.137, 3.019, 6.28], [5.168, 0.045, 7.825], [8.206, 8.943, 8.151], [9.304, 0.71, 14.366], [0.126, 0.5, 5.91], [1.202, 4.577, 5.391], [2.591, 0.856, 7.696], [3.485, 10.52, 14.337], [9.595, 8.329, 7.573], [6.825, 8.054, 5.834], [2.152, 8.029, 10.909], [2.78, 1.459, 6.196], [5.582, 1.055, 10.314], [8.992, 4.563, 5.589], [6.201, 8.349, 11.306], [10.44, 6.802, 5.599], [0.566, 2.276, 12.215], [10.389, 5.257, 6.072], [2.327, 7.05, 12.137], [3.793, 6.082, 8.208], [8.726, 0.934, 11.204], [9.554, 3.626, 9.686], [8.01, 5.903, 11.248], [3.939, 5.173, 5.095], [8.042, 10.459, 7.586], [7.034, 8.044, 7.463], [0.086, 0.824, 7.522], [4.993, 6.322, 7.165], [9.786, 8.22, 5.957], [7.77, 4.099, 6.579], [8.501, 9.131, 9.714], [9.235, 4.966, 8.798], [5.096, 10.317, 9.423], [6.305, 4.276, 5.921], [5.329, 0.082, 6.202], [10.073, 7.662, 12.608], [7.97, 1.132, 6.474], [10.423, 5.112, 7.706], [1.259, 9.662, 9.088], [1.226, 1.764, 16.126], [4.101, 7.179, 18.135], [5.307, 7.263, 21.684], [9.395, 7.076, 17.997], [4.005, 0.175, 18.02], [6.572, 6.615, 16.87], [4.326, 2.086, 15.82], [3.869, 5.129, 15.947], [8.069, 2.011, 19.922], [1.349, 9.008, 21.31], [3.936, 0.26, 20.211], [3.485, 8.127, 15.74], [9.183, 3.761, 20.211], [3.143, 8.807, 17.537], [5.348, 5.506, 19.728], [0.968, 6.43, 15.838], [9.287, 2.734, 15.984], [9.305, 3.958, 18.118], [7.749, 7.257, 21.736], [2.497, 0.259, 21.735], [2.82, 5.51, 19.923], [6.544, 3.759, 17.138], [0.056, 7.261, 21.682], [1.486, 7.574, 18.141], [5.307, 3.759, 21.686], [0.099, 9.007, 19.725], [2.497, 3.759, 21.738], [1.349, 5.509, 21.31], [7.748, 0.258, 21.734], [6.601, 9.008, 21.312], [2.54, 7.863, 13.531], [1.35, 2.007, 21.31], [1.293, 9.259, 16.294], [0.098, 5.51, 19.724], [9.736, 0.336, 17.982], [-0.163, 8.972, 17.576], [6.284, 9.414, 14.752], [2.82, 2.01, 19.922], [8.071, 9.008, 19.921], [8.069, 5.51, 19.92], [9.138, 2.88, 11.43], [7.766, 4.354, 11.532], [1.001, 4.133, 14.905], [8.669, 8.743, 16.309], [7.748, 3.761, 21.738], [5.347, 2.001, 19.728], [2.73, 3.536, 16.004], [0.097, 2.0, 19.726], [10.208, 5.44, 14.29], [8.832, 6.568, 12.584], [6.6, 2.007, 21.312], [4.49, 8.893, 14.136], [0.187, 2.22, 14.329], [0.647, 5.803, 17.735], [0.006, 2.271, 17.552], [5.12, 5.438, 17.448], [3.934, 3.76, 20.214], [5.36, 1.92, 17.548], [2.497, 7.259, 21.736], [5.348, 9.007, 19.728], [2.667, 2.558, 14.116], [9.186, 0.26, 20.209], [6.6, 5.509, 21.312], [2.82, 9.009, 19.921], [0.057, 3.761, 21.68], [3.935, 7.261, 20.212], [5.307, 0.26, 21.684], [0.056, 0.259, 21.682], [1.397, 3.942, 17.589], [7.823, 10.393, 15.432], [4.927, 8.375, 12.282], [9.186, 7.26, 20.209], [8.182, 7.04, 16.64], [4.106, 3.591, 18.055], [2.243, 3.871, 10.833], [9.943, 9.033, 11.82], [1.601, 7.934, 15.066], [8.228, 3.97, 16.683], [5.221, 1.667, 13.289], [4.8, 1.944, 11.589], [6.914, 0.955, 16.801], [8.814, 5.518, 15.829]]}, "run_times": ["melt and quench of 2 cells with the learned potential PET-MAD, 64 runs (154 atoms): 1,910 to 7,190 s each on 4 vCPUs (AMD EPYC, Intel Xeon).", "r²SCAN relaxation, 128 runs (154 atoms): 103 to 840 s each on 16 vCPUs (AMD EPYC, Intel Xeon).", "HSE06 single point, 4 runs (154 atoms): 361 to 595 s each on 16 vCPUs (AMD EPYC)."]}